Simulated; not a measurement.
{"formula": "PuP5", "space_group": "P2_1/m", "property": "relaxed structure and formation energy", "method": {"name": "r²SCAN", "program": "dft", "known_error": "On compounds of Pa to Cm in our tests, with or without rVV10, it missed over 50 measured formation enthalpies by 0.07 to 0.08 eV per atom and 147 volumes by 2.2% on average."}, "notes": ["A learned potential took the relaxation's first steps, and DFT finished it. No distortion of lower symmetry was looked for, except any that an order of spins or orbitals brings, so the crystal may be unstable against one.", "The values with spin–orbit coupling rest on a further run, with no atom moved and the spins started along c. All the others leave it out. With Pa to Cm we haven't tested the coupling's effect on the formation energy against measurement, and it can differ much between functionals and between programs.", "The hull is built from a list of measured and predicted phases of these elements, in the same method. Most of those were relaxed by a learned potential and then loosely by DFT, which in a few left the potential's cell as it was.", "In our tests the cohesive energies of Th to Cm missed by up to 1 eV per atom.", "The density takes Pu's mass number as 244.", "A label such as P1 counts that element's sites, in the structure's order.", "A partly filled 5f shell has several states in r²SCAN, and a calculation can end in one that is up to 0.1 eV per atom above the lowest, with another gap and another ranking of the magnetic orders.", "The moments on plutonium are the spins alone, without the orbital moment, which opposes the spin and is usually as large or larger. The real moments on plutonium, and their order, may be quite different, or they may vanish. With five 5f electrons plutonium's real moment is about 1 μB at most, and with six it is zero, so a larger spin here doesn't mean a larger real moment.", "Plutonium has no stable isotope, so this crystal is radioactive.", "Its two gaps alone don't show whether spin–orbit coupling has inverted the bands.", "With spin–orbit coupling a gap in r²SCAN is usually too narrow, unless the bands are inverted, so it needn't be nearer the real one than the gap without.", "r²SCAN can choose the wrong magnetic order, or give one to a crystal that really has none."], "caution": "Some of these results are doubtful; see the notes after them.", "structure": {"cell": {"a": 4.642, "b": 9.58, "c": 5.546, "beta": 108.56}, "sites": [["Pu", "2e", 0.11, 0.25, 0.3968], ["P", "2e", 0.2656, 0.25, 0.9332], ["P", "4f", 0.2942, 0.5573, 0.3902], ["P", "4f", 0.3747, 0.5938, 0.0246]], "relaxed_in": "r²SCAN", "before_relaxation": {"source": "a calculated one from the Alexandria database", "left_out_as_compressed": true, "compared_with": "the relaxed cell, which is over 3% larger"}}, "values": {"formation_energy_eV_per_atom": -0.557, "energy_above_hull_meV_per_atom": 5, "cohesive_energy_eV_per_atom": 3.92, "band_gap_eV": 0.21, "gap_is_direct": false, "least_direct_gap_eV": 0.5, "density_g_per_cm3": 5.67, "volume_Å3_per_atom": 19.49, "magnetic_order": "antiferromagnetic", "kind_of_order_is_decided_in_this_method": true, "net_moment_μB_per_formula_unit": 0.0, "formation_energy_with_spin_orbit_eV_per_atom": -0.536, "band_gap_with_spin_orbit_eV": 0.07, "dimensions_of_bonding": 3, "is_polar": false, "nearest_neighbours_Å": {"P–P": 2.2, "Pu–P": 2.83}, "neighbours": {"Pu": "10 P at 2.83 to 3.22 Å [2 more P at 3.66 Å]", "P1": "2 P at 2.20 Å (86° apart) and 2 Pu at 2.83 and 2.88 Å", "P2": "2 P at 2.20 Å (103° apart) and 3 Pu (1 at 3.07, 1 at 3.12 and 1 at 3.22 Å)", "P3": "3 P at 2.20 Å and 1 Pu at 3.07 Å"}, "lowest_mixture_of_other_formulas": [{"formula": "PuP2", "space_group": "P2_1/c", "share_of_atoms": 0.5, "formation_energy_eV_per_atom": -1.056, "structure_is_by_analogy": true}, {"formula": "P", "space_group": "P2/c", "share_of_atoms": 0.5, "formation_energy_eV_per_atom": -0.02, "lies_below_the_elements_reference": true}], "energy_above_that_mixture_meV_per_atom": -19}, "notes_on_the_results": {"notes": ["Through its 10 P, Pu shares edges with 6 Pu, and corners with 2 Pu.", "The formation energy is relative to distorted δ-Pu (not its usual form, antiferromagnetic in r²SCAN, unlike the real metal) and black P (measured enthalpies usually start from red P or else from white P, which lies higher).", "The crystal lies 5 meV per atom above another structure of this formula, one built by analogy with a form of SmP₅, in space group P2_1/m too, with much the same sites but 4% larger in volume. That structure has a formation energy of −0.562 eV per atom and 20.4 Å³ per atom, and is listed with 12 atoms in its primitive cell. On its own mesh of k-points, that structure's gap is 0.2 eV in r²SCAN (a full calculation may find another magnetic order, and a gap that differs by about 1 eV).", "The band gap is indirect, from the zone-boundary point k = (0.5, 0.5, −0.5) to the zone-boundary point k = (0, 0.5, 0). The least direct gap lies at the zone-boundary point k = (0, 0.5, 0). Here k is in the reciprocal axes of the conventional cell.", "In r²SCAN, a gap as narrow as this crystal's is often half the real one, or less."]}, "run_times": {"relaxation_and_ground_state": ["The learned potential PET-OMat, first guess at the structure, which DFT may not use (12 atoms): 8 s on 4 vCPUs (Intel Xeon).", "r²SCAN single point (12 atoms, 40 k-points, spin-polarised): 48 s on 4 vCPUs (Intel Xeon).", "r²SCAN single point, 19 runs (spin-polarised): from 11 s (12 atoms, 176 k-points, light settings) to 2.0 min (24 atoms, 96 k-points, light settings) on 16 vCPUs, summing to 18 min.", "r²SCAN relaxation, 2 runs (12 atoms, spin-polarised): 87 s (168 k-points, 10 steps) and 1.7 min (80 k-points, 5 steps) on 16 vCPUs.", "r²SCAN single point with band energies, 3 runs (12 atoms, 180 k-points, spin-polarised): from 59 s (bands at 19 k-points) to 2.2 min (bands at 179 k-points) on 16 vCPUs (Intel Xeon), summing to 4.2 min.", "r²SCAN single point with band energies (12 atoms, 60 k-points, bands at 12 k-points, spin-polarised): 73 s on 4 vCPUs (Intel Xeon).", "r²SCAN+SOC single point with band energies, 2 runs (12 atoms, 60 k-points): 6.2 min (bands at 12 k-points) and 7.7 min (with a search for the band edges over many further k-points) on 16 vCPUs (Intel Xeon).", "Together these used 11 vCPU-hours."]}}